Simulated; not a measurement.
{"formula": "Cu2HgSiTe3Se", "space_group": "Cm", "property": "point defect", "of": {"defect": "Se vacancy"}, "method": {"name": "HSE06 supercell at one k-point, with the atoms held where r²SCAN+rVV10 left them after a search in PBEsol, and corrected for its size", "program": "VASP 6.6.1, with our DFT code for the band gap and the permittivities, and pydefect 0.10.1 for the correction", "known_error": "Seven anion vacancies' levels were 0.5 eV from measured ones on average."}, "notes": ["The remaining notes are on the crystal's structure and ground state.", "r²SCAN+rVV10 puts Cu's and Ag's filled d levels too high, so such a compound's gap is typically 0.6 to 1.1 eV too narrow, and can close.", "With spin–orbit coupling a gap in r²SCAN+rVV10 is usually too narrow, so it needn't be nearer the real one than the gap without."], "caution": "Some of these results are doubtful; see the notes after them.", "values": {"host_band_gap_eV": 0.7, "stable_charges": [0, -1], "transition_levels": [{"charges": "0/-1", "above_valence_band_eV": 0.67, "below_conduction_band_eV": 0.04}]}, "structure": {"cell": {"a": 8.51, "b": 8.543, "c": 7.121, "beta": 126.05}, "sites": [["Cu", "4b", 0, 0.2365, 0], ["Hg", "2a", 0.5011, 0, 0.4891], ["Si", "2a", 0.0069, 0, 0.4757], ["Te", "2a", 0.6368, 0, 0.2091], ["Te", "4b", 0.1328, 0.2275, 0.7585], ["Se", "2a", 0.0989, 0, 0.2275]], "relaxed_in": "r²SCAN+rVV10", "starting_structure": "a calculated one from the Open Quantum Materials Database"}, "ground_state": {"method": "r²SCAN+rVV10", "program": "our DFT code", "energy_above_hull_meV_per_atom": 23, "magnetic_order": "none"}, "notes_on_the_results": {"notes": ["Charges from +2 to −2 were calculated, in a supercell of 48 atoms whose images lie 11.1 Å apart. There, at one mean-value k-point, away from Γ, VASP relaxed 14 defect structures with PBEsol, and then, with r²SCAN+rVV10, the best at each charge that the defect held. A relaxation stops, often at its first step in the second functional, once it is predicted to gain under 4 meV more in the first or 8 meV in the second, and that gain is counted. One that runs out of steps may have up to 50 meV left. The size correction (after Kumagai and Oba) uses a static permittivity of 12.6 to 16.6 by axis, from our DFT code's perturbation theory with r²SCAN. That functional gives this crystal a direct gap of only 0.27 eV, so the permittivity is a rough one, from a coarse k-mesh that avoids the points of high symmetry.", "VASP then ran HSE06 on three of the defect's structures and on the perfect cell, with the atoms held. Those are the states that were stable in r²SCAN or might become so, and the hybrid hasn't tested any other charge. The valence-band top is the perfect cell's highest level, moved by r²SCAN's step from its k-point to the true top, and the gap of 0.7 eV is HSE06's by our DFT code. Spin–orbit coupling is left out, and may narrow that gap by up to a few tenths of an eV.", "As the Fermi level rises through the gap, the defect's charge goes from 0 to −1. (0/−1) lies 0.67 eV above the valence-band top and 0.04 eV below the conduction-band bottom. No positive state was found to be stable in the gap.", "Counting from the valence-band top, the study from r²SCAN+rVV10's energies, in the same gap, has (0/−2) at 0.63 eV.", "At a charge of 0, one Hg atom nearby moves 1.5 Å towards the site, and then has 1 Si at 2.57 Å and 2 Te at 3.03 Å. At a charge of −1, with one unpaired electron and 38% of the atoms' spin on one Si and one Hg, one Hg atom nearby moves 2.4 Å, into the empty site, and then has 2 Cu at 2.70 to 2.75 Å and 1 Si at 2.71 Å.", "At a charge of −1 it has in effect become Hg on Se's site beside a vacancy of Hg. No barrier to that change was calculated, so a plain vacancy may persist, with other levels. Only the nearest neighbours are listed, so longer bonds may be left out.", "The level (0/−1) lies so near the conduction-band bottom that the charge −1 may not be stable."]}, "run_times": {"this_property": ["Our DFT code, r²SCAN single point, 2 runs (8 atoms): 12 s (48 k-points) and 28 s (200 k-points) on 4 vCPUs (AMD EPYC).", "Our DFT code, r²SCAN single point with band energies (8 atoms, 5×5×5 k-mesh, bands at 172 k-points): 15 s on 16 vCPUs (AMD EPYC).", "Our DFT code, r²SCAN single point with band energies, 3 runs (8 atoms): from 11 s (100 k-points, bands at 4 k-points) to 20 s (5×5×5 k-mesh, bands at 5 k-points) on 4 vCPUs, summing to 51 s.", "Our DFT code, HSE06 single point with band energies, 2 runs (8 atoms, 75 k-points): 2.1 min (bands at 2 k-points) and 2.1 min (bands at 5 k-points) on 16 vCPUs (AMD EPYC).", "Our DFT code, HSE06 single point (8 atoms, 75 k-points): 81 s on 16 vCPUs (AMD EPYC).", "Our DFT code, r²SCAN DFPT permittivity and Born charges with their ground state (8 atoms, 45 k-points): 13 min on 4 vCPUs (Intel Xeon 6975P-C).", "Our DFT code, r²SCAN DFPT Γ-point phonons with their ground state (8 atoms, 45 k-points): 39 min on 4 vCPUs (AMD EPYC 9R45).", "pydefect, finite-size charge corrections, 14 runs: 2 to 3 s each on 4 vCPUs (AMD EPYC), summing to 32 s.", "Its runs, timed or not, include those on the perfect crystal, and the semilocal search for the defect's structures."]}}